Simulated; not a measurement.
{"formula": "Fe2(SeO3)3·H2O", "space_group": "P2_1/c", "property": "magnetic ground state among collinear orders", "method": {"name": "r²SCAN+U (U = 2.5 eV on Fe)", "program": "dft", "known_error": "On oxides and halides with a U in our tests, it told rightly whether a magnet has a net moment or is an antiferromagnet in 158 of 184, missed measured ordered moments by 0.3 μB on average, and gave an order to 10 of 11 that really have none. Its competing phases and elements may have used any of our builds. Put on one zero, their energies agreed within 0.13 meV per atom in nine of ten, but about one magnetic run in fifty ended in another state."}, "notes": ["The moments are spins alone, and a site's is that within a sphere whose radius is about 0.4 of its atom's shortest bond.", "A label such as Fe1 counts that element's sites, in the structure's order.", "In our tests on oxides, the gap in r²SCAN with a U missed measured ones by 0.5 eV on average, and was about as often too wide as too narrow."], "caution": "Some of these results are doubtful; see the notes after them.", "values": {"magnetic_order": "antiferromagnetic", "kind_of_order_is_decided_in_this_method": true, "net_moment_μB_per_formula_unit": 0.0, "site_moments_μB": {"Fe1": [3.99, -3.99], "Fe2": [3.98, -3.98], "O1": [0.06, -0.06], "O2": [0.09, -0.09], "O3": [0.07, -0.07], "O4": [0.1, -0.1], "O7": [0.09, -0.09], "O8": [0.1, -0.1], "O9": [0.07, -0.07]}, "list_of_orders": [{"order": "the ground state's order (spins opposed in all of the Fe1–Fe2 pairs at 3.24 Å, none of the Fe2–Fe2 pairs at 5.09 Å and none of the Fe1–Fe2 pairs at 5.51 Å)", "energy_meV_per_magnetic_atom": -23}, {"order": "spins opposed in all of the Fe1–Fe2 pairs at 3.24 Å, none of the Fe2–Fe2 pairs at 5.09 Å and all of the Fe1–Fe2 pairs at 5.51 Å", "energy_meV_per_magnetic_atom": -23}, {"order": "spins opposed in half of the Fe1–Fe2 pairs at 3.24 Å, half of the Fe2–Fe2 pairs at 5.09 Å and half of the Fe1–Fe2 pairs at 5.51 Å", "energy_meV_per_magnetic_atom": -19.4}, {"order": "parallel spins", "energy_meV_per_magnetic_atom": 0}]}, "structure": {"cell": {"a": 7.968, "b": 10.013, "c": 12.797, "beta": 117.54}, "sites": [["Fe", "4e", 0.0315, 0.2282, 0.2269], ["Fe", "4e", 0.466, 0.2357, 0.269], ["H", "4e", 0.2664, 0.7379, 0.5121], ["H", "4e", 0.4468, 0.6868, 0.505], ["Se", "4e", 0.1311, 0.1696, 0.0019], ["Se", "4e", 0.1834, 0.5153, 0.1963], ["Se", "4e", 0.33, 0.5538, 0.8288], ["O", "4e", 0.0129, 0.7278, 0.442], ["O", "4e", 0.0767, 0.2194, 0.3915], ["O", "4e", 0.1199, 0.6054, 0.8163], ["O", "4e", 0.1759, 0.6, 0.3098], ["O", "4e", 0.2623, 0.1394, 0.7689], ["O", "4e", 0.2591, 0.1038, 0.2644], ["O", "4e", 0.3356, 0.6398, 0.7164], ["O", "4e", 0.3493, 0.2317, 0.0968], ["O", "4e", 0.387, 0.5705, 0.2013], ["O", "4e", 0.404, 0.7508, 0.5439]], "relaxed_in": "r²SCAN+U (U = 2.5 eV on Fe)", "starting_structure": "a calculated one from the Materials Project"}, "ground_state": {"method": "r²SCAN+U", "program": "dft", "energy_above_hull_meV_per_atom": 0}, "notes_on_the_results": {"notes": ["By their coarse meshes of k-points, the list's energies can be several meV off.", "Spins are opposed in all of the Fe1–Fe2 pairs at 3.25 Å. The spins form alternating (101) layers, 2.5 Å apart.", "This is the lowest state found from 55 collinear starts. The list's distances and energies, per Fe, are from rougher runs with fewer k-points, on the structure relaxed from parallel spins. With the two compared states relaxed and with the full k-points, this state lies 24 meV per Fe below parallel spins. The list leaves out further states, from −19.4 up."]}}